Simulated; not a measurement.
{"formula": "La4Ti3O12", "space_group": "R-3", "property": "band gap", "method": {"name": "HSE06, without phonons or spin–orbit coupling, but for the values that name the coupling", "program": "dft", "known_error": "In our tests on 35 oxides of early transition metals to which it gave over 4 eV, HSE06's gap was always wider than the measured one, mostly an edge of absorption, by 1.0 eV on average."}, "values": {"band_gap_eV": 4.57, "gap_type": "direct", "valence_top_at": "Γ", "conduction_bottom_at": "Γ", "least_direct_gap_eV": 4.57, "band_gap_with_spin_orbit_eV": 4.55}, "measured": ["The measured optical gap is 3.9 eV, at an unstated temperature, from a diffuse-reflectance Tauc plot, on a powder, taken here to be of the form with space group R-3 (Ji et al., Physical Chemistry Chemical Physics, 2019).", "A measured optical gap includes the effect of vibrations, which usually narrow it, by as much as 1 eV in the widest gaps. The exciton's binding lowers it too, and only some calculations include that. It can lie above a calculated one where the gap is indirect or forbidden, or where it is read from a Tauc plot, which depends on the kind of transition that is assumed.", "Measured: band gap 3.95 eV (powder, diffuse reflectance onset)."], "structure": {"cell": {"a": 5.562, "c": 26.213}, "sites": [["La", "6c", 0, 0, 0.134], ["La", "6c", 0, 0, 0.2877], ["Ti", "3a", 0, 0, 0], ["Ti", "6c", 0, 0, 0.4245], ["O", "18f", -0.0011, 0.4408, 0.2921], ["O", "18f", 0.0056, 0.5697, 0.8778]], "relaxed_in": "r²SCAN", "starting_structure": "a measured one from the Crystallography Open Database"}, "ground_state": {"method": "r²SCAN", "program": "dft", "energy_above_hull_meV_per_atom": 9, "band_gap_eV": 3.44, "magnetic_order": "none"}, "notes_on_the_results": {"notes": ["The gap with spin–orbit coupling is HSE06's, less the 0.02 eV that the coupling takes from the gap in r²SCAN on this structure."]}, "run_times": {"this_property": ["HSE06 single point with band energies (19 atoms, 25 k-points, bands at 1 k-point): 41 s on 16 vCPUs (AMD EPYC).", "r²SCAN+SOC single point with band energies (19 atoms, 49 k-points, with a search for the band edges): 2.5 min on 16 vCPUs (AMD EPYC).", "Together these used 51 vCPU-minutes.", "Of these, the runs added for a study of the band edges with spin–orbit coupling used 40 vCPU-minutes."]}}